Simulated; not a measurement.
{"formula": "Y3FeAlS7", "space_group": "P6_3", "property": "dielectric response", "method": {"name": "r²SCAN finite displacements for the vibrations and the Born charges, by forces and Berry phases, and HSE06 perturbation theory for the electronic permittivity, at 0 K, in its magnetic order and averaged over that order's domains", "program": "dft", "known_error": "In our tests of this method on magnetic insulators in which HSE06 gave a value, most of them with a U, the electronic permittivity was typically 5% from the measured one (12 crystals, whose mean errors reached 10%), and the static one typically 7% (15, many measured at room temperature, whose mean errors reached 21%)."}, "notes": ["Perturbation theory here doesn't take r²SCAN with spin, so the electronic permittivity is HSE06's, on the same structure.", "The indices and the reflectance, at normal incidence, hold well below the gap and above the vibrations, and the polarisability is by Clausius and Mossotti's relation. A single permittivity is a mean over directions, and the single index and the reflectance follow from the mean electronic permittivity. The principal indices are listed lowest first, and the birefringence is their spread.", "Tensors have x along a and y in the plane of a and b, and a Born tensor is that of the atom at its site's listed position, with a row for each direction of the field. An element's sites are numbered in the structure's order.", "The listed frequencies are harmonic, at Γ and transverse, with each degenerate set given once. Stability away from Γ wasn't calculated.", "The static permittivity is for a cell that keeps its shape, so it leaves out any part from a piezoelectric strain.", "The remaining notes are on the crystal's structure and ground state.", "r²SCAN can choose the wrong magnetic order, or give one to a crystal that really has none."], "caution": "Some of these results are doubtful; see the notes after them.", "structure": {"cell": {"a": 9.622, "c": 6.144}, "sites": [["Y", "6c", 0.153, 0.3779, 0], ["Fe", "2a", 0, 0, 0.3289], ["Al", "2b", "1/3", "2/3", 0.4247], ["S", "2b", "1/3", "2/3", 0.7878], ["S", "6c", 0.0917, 0.5709, 0.2698], ["S", "6c", 0.1021, 0.2375, 0.5885]], "relaxed_in": "r²SCAN", "starting_structure": "a calculated one from the Materials Project"}, "values": {"static_permittivity": 15.7, "electronic_permittivity": 6.31, "ionic_permittivity": 9.4, "refractive_index": 2.51, "principal_refractive_indices": [2.502, 2.502, 2.532], "birefringence": 0.03, "reflectance_below_the_gap": 0.185, "electronic_polarisability_Å3_per_formula_unit": 37.6, "static_permittivity_tensor": [[15.7, 0, 0], [0, 15.7, 0], [0, 0, 15.7]], "electronic_permittivity_tensor": [[6.26, 0, 0], [0, 6.26, 0], [0, 0, 6.41]], "born_charges_e": [{"site": "Y", "mean": 4.05, "tensor": [[3.37, -0.2, 0.16], [-0.09, 5.07, 0.61], [0.17, 0.01, 3.71]]}, {"site": "Fe", "mean": 1.93, "tensor": [[1.48, -0.03, 0], [0.03, 1.48, 0], [0, 0, 2.82]]}, {"site": "Al", "mean": 2.63, "tensor": [[2.44, 0.05, 0], [-0.05, 2.44, 0], [0, 0, 3.01]]}, {"site": "S1", "mean": -2.37, "tensor": [[-2.25, -0.01, 0], [0.01, -2.25, 0], [0, 0, -2.62]]}, {"site": "S2", "mean": -2.33, "tensor": [[-2.5, 0.29, 0.22], [0.31, -2.45, -0.12], [0.36, -0.12, -2.03]]}, {"site": "S3", "mean": -2.45, "tensor": [[-2.35, -0.02, 0.11], [-0.13, -2.25, -0.44], [0.06, -0.21, -2.75]]}], "infrared_active_frequencies_cm-1": [63, 100, 101, 105, 130, 156, 168, 184, 194, 199, 205, 210, 229, 233, 245, 270, 272, 297, 298, 364, 442, 480], "permittivity_that_each_adds": [0.0, 0.07, 0.04, 0.25, 0.08, 1.63, 0.08, 1.92, 0.6, 0.1, 2.53, 0.55, 0.11, 0.05, 0.01, 0.74, 0.09, 0.03, 0.12, 0.02, 0.26, 0.15], "other_optical_frequencies_cm-1": [88, 91, 107, 111, 114, 120, 156, 159, 171, 183, 193, 213, 226, 234, 243, 249, 265, 266, 282, 284, 303, 368, 457, 484], "highest_polar_longitudinal_frequency_cm-1": 501}, "ground_state": {"method": "r²SCAN", "program": "dft", "energy_above_hull_meV_per_atom": 18, "magnetic_order": "antiferromagnetic", "kind_of_order_is_decided_in_this_method": false}, "notes_on_the_results": {"notes": ["Of the 9.40 that the ions add to the mean permittivity, 2.53 comes from the vibration at 205 cm⁻¹ (kinetic energy 70% S and 19% Fe), 1.92 from that at 184 cm⁻¹ (48% S and 44% Y) and 1.63 from that at 156 cm⁻¹ (50% S, 33% Y and 15% Al). The lowest vibration that adds 0.1 or more is at 105 cm⁻¹ (49% Y, 39% Fe and 11% S), and adds 0.25. The polar vibrations' mean frequency, weighted by what each adds and taken over inverse squares, is 187 cm⁻¹.", "The lowest optical vibration's kinetic energy is 81% Y and 18% S, and the highest one's 62% Al and 38% S.", "Where the gap without exact exchange is narrow or closed, as it is here, HSE06's electronic permittivity can be far off.", "For comparison, the crystal was relaxed again and calculated wholly in PBEsol, with a U of 3.5 eV on Fe. Its volume there is 3.6% smaller. Its gap on the k-mesh is then 1.61 eV. That gives a mean electronic permittivity of 7.83 and a static one of 16.8, with the lowest vibration at 61 cm⁻¹. That relaxation, and any run in PBEsol with phonons or Berry phases, count in this record's times, but not in its values.", "The remaining notes are on the crystal's structure and ground state.", "The magnetic order is undecided, since the states that were compared may fill their orbitals differently.", "A distortion to a lower symmetry strains the crystal by up to 0.5% and shifts atoms by up to 0.04 Å, which is averaged out in the structure that is given.", "Without a U, the gap in r²SCAN of a compound with moments on an open d shell can be several times too narrow."]}, "run_times": {"this_property": ["r²SCAN finite-difference Γ-point phonons with their ground state (24 atoms, 48 k-points, spin-polarised): 2.0 h on 16 vCPUs (Intel Xeon).", "r²SCAN single point with Berry-phase polarisation, 73 runs (24 atoms, 96 k-points, spin-polarised): 69 s to 3.8 min each on 16 vCPUs (Intel Xeon), summing to 2.4 h.", "HSE06 single point (24 atoms, 24 k-points, spin-polarised): 5.3 min on 16 vCPUs (Intel Xeon).", "HSE06 DFPT permittivity and Born charges with their ground state (24 atoms, 24 k-points, further k-points of its own for the field's response, spin-polarised): 27 min on 32 vCPUs (Intel Xeon).", "PBEsol+U single point, 2 runs (24 atoms, 24 k-points, spin-polarised): 21 to 27 s each on 16 vCPUs (Intel Xeon).", "PBEsol+U single point, 2 runs (24 atoms, 12 k-points, spin-polarised, light settings): 22 to 24 s each on 4 vCPUs (Intel Xeon).", "PBEsol+U search for the lowest filling of the orbitals, 2 runs (24 atoms, 9 k-points, spin-polarised, light settings): 26 to 91 s each on 4 vCPUs (Intel Xeon).", "PBEsol+U relaxation, 2 runs (24 atoms, spin-polarised): 53 s (24 k-points, 7 steps) and 83 s (90 k-points, 2 steps) on 16 vCPUs (Intel Xeon).", "PBEsol+U single point with band energies, 5 runs (24 atoms, 90 k-points, spin-polarised): from 74 s (bands at 45 k-points) to 2.6 min (bands at 104 k-points) on 16 vCPUs (Intel Xeon), summing to 9.7 min.", "PBEsol+U DFPT Γ-point phonons, permittivity and Born charges with their ground state (24 atoms, 36 k-points, 288-point k-mesh for the field's response in a reduced basis, spin-polarised): 43 min on 32 vCPUs (AMD EPYC).", "Together these used 113 vCPU-hours."]}}